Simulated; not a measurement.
{"formula": "KNaCd2Br6", "space_group": "R3", "property": "Bader charges", "method": {"name": "r²SCAN+rVV10, with Bader's analysis of the density", "program": "our DFT code", "known_error": "In our tests on over 100 crystals, our DFT code's and VASP's mean charges of an element differed by 0.01 e in the median, and by about 0.3 e at most, in perchlorates, where our DFT code's match a calculation with all the electrons."}, "notes": ["A Bader charge is not an oxidation state: in a salt it's usually smaller, and in an alloy it also counts how the atoms share the space.", "Our own script averages the atoms' charges, and gives any maximum of the density on a bond between two like atoms of a non-metal or metalloid to those atoms.", "The remaining notes are on the crystal's structure and ground state.", "The gap of a halide in r²SCAN+rVV10 is typically 25 to 35% too narrow, by our tests."], "values": {"mean_charges_e": {"K": 0.85, "Na": 0.88, "Cd": 1.1, "Br": -0.66}, "mean_basin_volumes_Å3": {"K": 21.9, "Na": 10.3, "Cd": 17.1, "Br": 38.5}}, "structure": {"cell": {"a": 7.432, "c": 18.813}, "sites": [["K", "3a", 0, 0, 0], ["Na", "3a", 0, 0, 0.4803], ["Cd", "3a", 0, 0, 0.2741], ["Cd", "3a", 0, 0, 0.7809], ["Br", "9b", 0.0062, 0.381, 0.5343], ["Br", "9b", 0.0109, 0.5942, 0.0363]], "relaxed_in": "r²SCAN+rVV10", "starting_structure": "a calculated one from the Alexandria database"}, "ground_state": {"method": "r²SCAN+rVV10", "program": "our DFT code", "energy_above_hull_meV_per_atom": 57, "magnetic_order": "none"}, "run_times": {"this_property": ["Our DFT code, r²SCAN+rVV10 single point with Bader charges (10 atoms, 5×5×5 k-mesh): 37 s on 4 vCPUs (Intel Xeon)."]}}